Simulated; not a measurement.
{"formula": "Mn5Fe", "space_group": "Cmmm", "property": "relaxed structure and formation energy", "method": {"name": "r²SCAN", "program": "dft", "known_error": "On magnetic metals in our tests, it missed measured formation enthalpies by 0.08 eV per atom and volumes by 2% on average. Its competing phases and elements may have used one too. Put on one zero, their energies agreed within 0.13 meV per atom in nine of ten, but about one magnetic run in fifty ended in another state."}, "notes": ["A learned potential took the relaxation's first steps, and DFT finished it. No distortion of lower symmetry was looked for, except any that an order of spins or orbitals brings, so the crystal may be unstable against one.", "The hull is built from a list of measured and predicted phases of these elements, in the same method. Most of those were relaxed by a learned potential and then loosely by DFT, which in a few left the potential's cell as it was.", "In our tests the cohesive energies of 22 transition metals missed by 0.4 eV per atom on average, and a compound carries its elements' errors in proportion.", "The states at the Fermi level are averaged over about 0.1 eV.", "A label such as Mn1 counts that element's sites, in the structure's order.", "The formation energy is relative to antiferromagnetic δ-Mn (lower in r²SCAN than its usual form) and ferromagnetic bcc Fe.", "Our list of phases has no other structure of this formula, so none was compared.", "r²SCAN puts the magnetic metals Cr, Fe and Co too low in energy beside many of their compounds, so one that has been made can seem unstable, most of all where that element is among its competing phases. In our tests, the formation energies of CoSb, Co₂P, Zr₂Co, HfCo₂, FeGe, FeSi and Cr₃Si lay about 0.1 to 0.2 eV per atom above measured ones, but those of Pt's alloys with Cr or Fe (CrPt₃, FePt, FePt₃ and Fe₃Pt) lay about as far below.", "r²SCAN can give a metal moments that are too large, or that the real one lacks, and can choose the wrong order.", "r²SCAN's large moments on Mn made several metals' volumes over 5% too large in our tests."], "caution": "Some of these results are doubtful; see the notes after them.", "structure": {"cell": {"a": 3.213, "b": 12.061, "c": 4.183}, "sites": [["Mn", "2a", 0, 0, 0], ["Mn", "4i", 0, 0.3357, 0], ["Mn", "4j", 0, 0.1633, 0.5], ["Fe", "2c", 0.5, 0, 0.5]], "relaxed_in": "r²SCAN", "before_relaxation": {"source": "a calculated one from the Alexandria database", "space_group": "Cmmm", "cell": {"a": 3.58, "b": 10.816, "c": 3.499}, "sites": [["Mn", "2a", 0, 0, 0], ["Mn", "4i", 0, 0.3352, 0], ["Mn", "4j", 0, 0.1624, 0.5], ["Fe", "2c", 0.5, 0, 0.5]]}}, "values": {"formation_energy_eV_per_atom": 0.035, "energy_above_hull_meV_per_atom": 35, "cohesive_energy_eV_per_atom": 3.43, "band_gap_eV": 0.0, "states_at_fermi_level_per_eV_per_atom": 0.5, "unenhanced_sommerfeld_coefficient_mJ_per_K2_per_mol_of_atoms": 1.19, "density_g_per_cm3": 6.77, "volume_Å3_per_atom": 13.51, "magnetic_order": "antiferromagnetic", "kind_of_order_is_decided_in_this_method": true, "net_moment_μB_per_formula_unit": 0.0, "dimensions_of_bonding": 3, "is_polar": false, "nearest_neighbours_Å": {"Mn–Fe": 2.54, "Mn–Mn": 2.55}, "neighbours": {"Mn1": "8 Mn (4 at 2.55 and 4 at 2.87 Å) and 4 Fe at 2.64 Å", "Mn2": "10 Mn at 2.55 to 2.95 Å and 2 Fe at 2.88 Å", "Mn3": "2 Fe at 2.54 Å and 10 Mn (6 at 2.64, 2 at 2.87 and 2 at 2.95 Å)", "Fe": "12 Mn (4 at 2.54, 4 at 2.64 and 4 at 2.88 Å)"}, "shortest_distances_of_other_pairs_Å": {"Fe–Fe": 3.21}, "lowest_mixture_of_other_formulas": [{"formula": "Mn", "share_of_atoms": 0.833}, {"formula": "Fe", "share_of_atoms": 0.167}], "energy_above_that_mixture_meV_per_atom": 35}, "notes_on_the_results": {"notes": ["The crystal's relaxation moved far from the starting structure.", "In its magnetic order, a distortion shifts atoms by up to 0.04 Å, which is averaged out in the structure that is given."]}, "run_times": {"relaxation_and_ground_state": ["The learned potential PET-OMat, first guess at the structure, which DFT may not use (6 atoms): 9 s on 4 vCPUs (Intel Xeon).", "r²SCAN single point, 57 runs (spin-polarised): from 7 s (6 atoms, 160 k-points) to 35 s (12 atoms, 200 k-points, light settings) on 4 vCPUs (AMD EPYC), summing to 19 min.", "r²SCAN single point, 11 runs (12 atoms, spin-polarised): from 11 s (189 k-points, light settings) to 25 s (540 k-points) on 16 vCPUs (AMD EPYC), summing to 2.9 min.", "r²SCAN relaxation, 15 runs (spin-polarised): from 11 s (6 atoms, 450 k-points, 5 steps) to 83 s (12 atoms, 225 k-points, 11 steps) on 16 vCPUs (AMD EPYC), summing to 7.8 min.", "r²SCAN relaxation (6 atoms, 400 k-points, spin-polarised, 5 steps): 11 s on 4 vCPUs (AMD EPYC 9R05).", "r²SCAN single point, 8 runs (spin-polarised, light settings): from 23 s (6 atoms, 324 k-points) to 4.1 min (6 atoms, 480 k-points) on 4 vCPUs (AMD EPYC), summing to 11 min.", "r²SCAN single point with band energies (12 atoms, 540 k-points, bands at 218 k-points, spin-polarised): 45 s on 16 vCPUs (AMD EPYC).", "Together these used 5.1 vCPU-hours."]}}